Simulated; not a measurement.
{"material": "amorphous SiO₂/largely crystalline HfO₂ with an oxide layer of 50% B and 50% Y", "family": "dipole layers between amorphous silica and largely crystalline hafnia", "design": {"dopant": "B", "codopant": "Y", "share": 50}, "added_cations_1e14_per_cm2": {"B": 3.63, "Y": 3.63}, "method": "Learned potentials made this structure. NEP89 quenched the two films, and PET-MAD relaxed them, and then, with every mass set to 25 u, melted the middle of the stack at 5000 K, held it at 3200 K for 4.5 ps, cooled it to 1400 K in 9 ps and then to 100 K, and relaxed it. r²SCAN at 500 eV (PAW, Γ point, dipole correction) then relaxed it for up to 12 steps, towards 0.12 eV/Å. Atoms tagged 0 stayed where the potentials put them, and those tagged 2 moved as one body. The undoped stacks' and crystalline oxides' values were calculated beforehand in the DFT code, with the same PAW files. A threshold shift is the vacuum step of a blank, which is the same stack with a layer of HfO₂, less this stack's.", "check_against_measurements": "This method missed its check: for six elements, differences between mean shifts were 0.32 V off, where 0.25 was allowed and predicting no change gives 0.44. That supports a large change's direction, and not its size. The other quantities are unchecked. No measured shift was compared for B. Measured with Y alone, in other stacks: −0.14 V for 0.1 nm of its oxide, and −0.22 V for 0.7 nm (Zheng et al., IEEE Transactions on Electron Devices, 2022).", "limits": "There is no silicon channel, gate metal or fixed charge, and the layer was put at the interface by hand. The potentials have no explicit long-range electrostatics. PET-MAD's energies favour large dipoles more than r²SCAN's do, so it probably exaggerates differences between layers. The slab's free faces can set its gap. The melt's height is fixed by an assumed volume for each oxide, which the added thickness mostly repeats.", "note": "This is one small glass. Its step scatters from glass to glass by 0.6 to 1.2 V, depending on the layer, so only the mean of many is a prediction. A state's shares are as the DFT code divides it among the atoms, and another division would give other shares.", "zero_of_the_shifts": "The blank only adds HfO₂ to HfO₂, which should shift nothing, yet its vacuum step lies 0.26 ± 0.05 V from that of the stack with no layer, for an unknown cause. So the zero of these shifts is unsure by about that much, and those from the blank were mostly more negative than the measured ones. This layer's mean shift is negative from the blank and positive from the stack with no layer, so the calculation doesn't show which way it moves a threshold.", "threshold_shift_of_all_cells_V": {"mean": -0.194, "standard_error": 0.08, "cells": 128, "mean_from_the_stack_with_no_layer": 0.071}, "r2SCAN": {"vacuum_step_hafnia_less_silica_eV": -0.765, "slab_gap_eV": 4.304, "highest_filled_state_shares": {"Si": 0.03, "O": 0.94, "Hf": 0.0, "B": 0.0, "Y": 0.02}, "lowest_empty_state_shares": {"Si": 0.0, "O": 0.39, "Hf": 0.61, "B": 0.0, "Y": 0.0}, "threshold_shift_V": -0.653, "largest_force_left_eV_per_angstrom": 0.1, "dopants": {"B": {"effective_coordination_number": 3.2, "oxygen_bond_angstrom": 1.392, "share_of_its_oxygens_on_Si": 0.17, "share_of_its_oxygens_on_Hf": 0.58}, "Y": {"effective_coordination_number": 5.55, "oxygen_bond_angstrom": 2.286, "share_of_its_oxygens_on_Si": 0.37, "share_of_its_oxygens_on_Hf": 0.53}}, "Si_O_Si_bridges": 44, "oxygens_on_one_Si": 8, "O_O_bonds": 0}, "structure_from_the_learned_potentials": {"cell_angstrom": [10.5, 10.5, 29.0], "elements": "Si O O Si Si Si Si O O Si Si O Si O O O O O O Si O O Si O O O O Si O Si O Si O O O O O O Si O O O Si O Si O Si Si O Si O Si Si O O Si O O O O O O O Si O Si O O O O O O O O O Hf Hf Hf O O O Hf O Hf O Hf O Hf Hf Hf O O O Hf O O Hf Hf O O Hf Hf O O O Hf O O Hf O O Hf O O O O O Hf Hf O O Hf O O Hf O O Hf Hf O O O O O O O O O O O Hf O O O O B B O O O Y O O O Y Y O O Y O O B B O", "tags": "00011000001101010111011001100101111101110100111110001101111001001010101012121222221222212211211211212121112211121121212211221222211121121121112211111111111111111111", "positions_angstrom": [[0.76, 0.581, 6.013], [4.452, 4.374, 8.179], [8.65, 3.185, 6.902], [4.224, 3.978, 12.275], [9.404, 4.905, 10.613], [4.683, 7.5, 6.712], [5.706, 1.906, 6.105], [0.191, 9.733, 6.719], [2.17, 0.05, 5.36], [8.631, 1.666, 6.313], [7.206, 7.552, 10.868], [3.38, 8.371, 10.528], [9.533, 9.768, 7.862], [9.835, 6.55, 14.038], [4.379, 6.017, 6.099], [10.343, 4.573, 11.936], [1.183, 1.844, 6.938], [7.646, 0.126, 13.676], [7.944, 4.428, 11.095], [7.942, 1.156, 12.468], [5.341, 3.475, 5.84], [5.385, 9.851, 9.395], [7.193, 5.062, 12.402], [3.704, 10.429, 7.615], [3.813, 7.754, 8.068], [4.504, 10.316, 11.859], [9.733, 6.519, 10.488], [9.352, 4.511, 7.506], [2.787, 3.875, 6.202], [0.32, 5.611, 13.143], [4.206, 8.718, 5.722], [7.281, 3.846, 15.256], [10.124, 9.96, 9.344], [9.148, 0.611, 11.485], [6.619, 1.381, 11.506], [5.743, 8.038, 11.278], [7.197, 1.58, 5.562], [7.692, 4.722, 13.904], [3.25, 4.337, 9.288], [8.286, 2.609, 15.59], [8.646, 0.603, 7.555], [3.638, 3.987, 10.776], [1.56, 3.396, 7.149], [2.054, 3.38, 8.695], [2.845, 7.442, 9.321], [1.017, 4.544, 14.168], [0.504, 7.424, 10.926], [5.004, 1.317, 11.478], [1.253, 7.766, 9.534], [7.62, 7.162, 7.861], [9.89, 1.242, 5.319], [4.726, 0.668, 8.645], [4.764, 9.166, 10.755], [4.424, 2.382, 12.536], [8.622, 8.436, 7.858], [9.449, 9.745, 10.787], [7.164, 6.837, 9.395], [4.362, 1.567, 9.958], [5.636, 4.754, 12.246], [9.582, 4.357, 9.102], [0.354, 4.46, 6.87], [0.045, 8.841, 11.65], [4.675, 0.869, 5.385], [4.265, 4.461, 6.554], [8.126, 8.854, 10.727], [3.661, 10.243, 5.99], [2.74, 5.854, 9.435], [8.454, 5.859, 7.277], [1.208, 6.744, 12.267], [5.608, 1.663, 7.722], [7.554, 6.634, 12.154], [6.298, 7.531, 6.974], [10.192, 5.128, 20.022], [6.56, 1.564, 23.678], [7.658, 8.491, 19.89], [5.122, 1.563, 22.152], [6.291, 4.99, 18.329], [10.378, 5.058, 22.148], [6.235, 10.312, 21.866], [9.005, 5.057, 23.616], [3.709, 6.818, 21.673], [10.372, 1.562, 22.149], [1.739, 7.269, 15.46], [5.12, 8.564, 22.158], [3.707, 10.316, 21.67], [7.708, 10.311, 23.25], [8.967, 3.302, 21.665], [3.586, 6.909, 19.463], [7.71, 6.81, 23.251], [7.711, 3.307, 23.248], [1.599, 9.836, 15.794], [9.604, 8.596, 15.841], [3.749, 8.568, 23.63], [0.971, 5.015, 18.412], [7.657, 5.217, 19.85], [8.96, 6.812, 21.666], [6.342, 8.513, 18.342], [8.991, 10.107, 19.509], [1.308, 8.563, 23.677], [10.085, 6.561, 17.739], [2.458, 6.812, 23.255], [8.717, 3.453, 19.568], [6.244, 3.311, 21.857], [9.738, 1.587, 19.897], [2.507, 8.648, 19.116], [3.605, 3.316, 19.514], [0.994, 3.31, 21.857], [6.566, 5.058, 23.678], [0.738, 1.729, 18.264], [4.747, 1.594, 20.004], [7.595, 10.243, 18.063], [2.46, 3.31, 23.252], [6.939, 8.398, 16.139], [2.323, 6.436, 17.566], [0.987, 6.812, 21.864], [4.916, 8.615, 20.034], [0.985, 10.313, 21.864], [8.908, 6.842, 19.576], [2.456, 10.314, 23.254], [9.001, 8.562, 23.621], [5.08, 6.804, 18.146], [8.391, 7.042, 16.104], [3.751, 1.563, 23.627], [3.716, 3.309, 21.669], [4.167, 2.747, 16.119], [6.236, 6.813, 21.867], [1.314, 5.06, 23.678], [10.372, 8.563, 22.15], [5.127, 5.06, 22.154], [7.607, 6.883, 17.987], [2.141, 1.337, 19.675], [10.191, 8.46, 19.963], [8.957, 10.313, 21.664], [4.93, 4.95, 20.01], [4.654, 3.782, 17.784], [6.561, 8.562, 23.681], [4.777, 9.799, 17.807], [3.485, 1.14, 17.384], [1.308, 1.566, 23.679], [10.09, 3.456, 18.074], [3.597, 10.411, 19.547], [2.095, 3.349, 18.049], [3.754, 5.061, 23.623], [9.001, 1.557, 23.623], [3.249, 4.698, 13.3], [2.374, 6.297, 16.132], [0.913, 0.443, 15.425], [2.894, 5.139, 15.657], [10.477, 10.334, 18.154], [7.392, 5.065, 16.371], [10.172, 2.6, 14.353], [5.339, 0.863, 16.017], [0.318, 0.444, 14.173], [2.686, 2.96, 14.862], [7.496, 0.101, 15.782], [0.498, 8.575, 14.142], [0.649, 1.547, 16.209], [5.736, 3.405, 15.146], [0.96, 8.457, 17.456], [7.162, 3.148, 18.511], [2.403, 5.19, 19.801], [2.51, 4.328, 14.466], [4.552, 0.367, 17.005], [8.627, 2.493, 12.966]]}, "structure_after_r2SCAN": {"cell_angstrom": [10.5, 10.5, 29.0], "elements": "Si O O Si Si Si Si O O Si Si O Si O O O O O O Si O O Si O O O O Si O Si O Si O O O O O O Si O O O Si O Si O Si Si O Si O Si Si O O Si O O O O O O O Si O Si O O O O O O O O O Hf Hf Hf O O O Hf O Hf O Hf O Hf Hf Hf O O O Hf O O Hf Hf O O Hf Hf O O O Hf O O Hf O O Hf O O O O O Hf Hf O O Hf O O Hf O O Hf Hf O O O O O O O O O O O Hf O O O O B B O O O Y O O O Y Y O O Y O O B B O", "tags": "00011000001101010111011001100101111101110100111110001101111001001010101012121222221222212211211211212121112211121121212211221222211121121121112211111111111111111111", "positions_angstrom": [[0.76, 0.581, 6.013], [4.452, 4.374, 8.179], [8.65, 3.185, 6.902], [4.222, 3.982, 12.22], [9.38, 4.929, 10.586], [4.683, 7.5, 6.712], [5.706, 1.906, 6.105], [0.191, 9.733, 6.719], [2.17, 0.05, 5.36], [8.631, 1.666, 6.313], [7.188, 7.59, 10.838], [3.357, 8.448, 10.496], [9.533, 9.768, 7.862], [9.823, 6.59, 13.907], [4.379, 6.017, 6.099], [10.345, 4.594, 11.873], [1.183, 1.844, 6.938], [7.689, 0.241, 13.626], [7.904, 4.474, 11.028], [8.01, 1.236, 12.404], [5.341, 3.475, 5.84], [5.406, 9.854, 9.376], [7.145, 5.112, 12.315], [3.704, 10.429, 7.615], [3.813, 7.754, 8.068], [4.592, 10.334, 11.866], [9.7, 6.546, 10.447], [9.352, 4.511, 7.506], [2.787, 3.875, 6.202], [0.318, 5.628, 13.066], [4.206, 8.718, 5.722], [7.228, 3.921, 15.14], [10.142, 9.938, 9.33], [9.17, 0.647, 11.403], [6.672, 1.462, 11.457], [5.703, 8.016, 11.235], [7.197, 1.58, 5.562], [7.675, 4.738, 13.78], [3.248, 4.345, 9.278], [8.207, 2.649, 15.452], [8.646, 0.603, 7.555], [3.653, 3.91, 10.726], [1.56, 3.396, 7.149], [2.054, 3.38, 8.695], [2.849, 7.457, 9.324], [0.996, 4.595, 14.137], [0.486, 7.428, 10.873], [5.062, 1.343, 11.465], [1.249, 7.756, 9.486], [7.62, 7.162, 7.861], [9.89, 1.242, 5.319], [4.726, 0.668, 8.645], [4.769, 9.191, 10.738], [4.489, 2.408, 12.526], [8.622, 8.436, 7.858], [9.446, 9.754, 10.766], [7.156, 6.847, 9.385], [4.368, 1.546, 9.962], [5.583, 4.843, 12.173], [9.582, 4.357, 9.102], [0.354, 4.46, 6.87], [0.026, 8.83, 11.615], [4.675, 0.869, 5.385], [4.265, 4.461, 6.554], [8.092, 8.902, 10.711], [3.661, 10.243, 5.99], [2.778, 5.87, 9.487], [8.454, 5.859, 7.277], [1.226, 6.744, 12.19], [5.608, 1.663, 7.722], [7.542, 6.681, 12.125], [6.298, 7.531, 6.974], [10.611, 5.108, 19.874], [6.977, 1.594, 23.503], [8.069, 8.534, 19.689], [5.539, 1.593, 21.977], [6.654, 4.944, 18.186], [10.794, 5.089, 21.973], [6.651, 10.342, 21.69], [9.422, 5.088, 23.441], [4.125, 6.849, 21.498], [10.789, 1.593, 21.974], [2.053, 7.226, 15.283], [5.537, 8.595, 21.983], [4.123, 10.346, 21.495], [8.124, 10.342, 23.075], [9.384, 3.333, 21.49], [4.04, 6.929, 19.286], [8.127, 6.841, 23.075], [8.128, 3.338, 23.073], [1.816, 9.846, 15.581], [9.93, 8.45, 15.783], [4.166, 8.598, 23.455], [1.404, 5.032, 18.261], [8.094, 5.286, 19.575], [9.377, 6.843, 21.49], [6.758, 8.591, 18.151], [9.403, 10.145, 19.331], [1.725, 8.594, 23.502], [10.707, 6.585, 17.786], [2.874, 6.843, 23.08], [9.168, 3.492, 19.396], [6.66, 3.342, 21.682], [10.176, 1.615, 19.716], [2.934, 8.661, 18.961], [3.993, 3.301, 19.388], [1.411, 3.341, 21.682], [6.983, 5.089, 23.503], [1.193, 1.711, 18.113], [5.168, 1.596, 19.815], [8.018, 10.312, 17.856], [2.876, 3.341, 23.076], [7.101, 8.593, 15.888], [2.834, 6.466, 17.381], [1.404, 6.843, 21.689], [5.333, 8.672, 19.839], [1.402, 10.344, 21.689], [9.359, 6.891, 19.366], [2.872, 10.344, 23.079], [9.418, 8.593, 23.445], [5.566, 6.836, 18.001], [8.443, 7.195, 15.71], [4.167, 1.594, 23.451], [4.132, 3.34, 21.494], [4.074, 2.888, 16.068], [6.652, 6.844, 21.691], [1.731, 5.09, 23.502], [10.788, 8.594, 21.975], [5.543, 5.09, 21.978], [8.159, 7.081, 17.673], [2.571, 1.496, 19.616], [10.598, 8.514, 19.819], [9.374, 10.344, 21.488], [5.338, 4.989, 19.855], [5.059, 3.698, 17.688], [6.978, 8.592, 23.505], [5.174, 9.95, 17.62], [3.467, 0.988, 17.285], [1.725, 1.596, 23.504], [10.563, 3.464, 17.911], [3.968, 10.44, 19.402], [2.58, 3.339, 17.739], [4.171, 5.092, 23.447], [9.417, 1.588, 23.448], [3.164, 4.699, 13.159], [2.687, 6.274, 15.983], [1.045, 0.419, 15.276], [3.01, 5.013, 15.541], [10.965, 10.328, 18.06], [7.485, 5.151, 16.213], [10.256, 2.58, 14.321], [5.26, 1.057, 15.82], [0.38, 0.407, 14.06], [2.622, 2.911, 14.686], [7.42, 0.41, 15.716], [0.723, 8.57, 14.052], [0.772, 1.5, 16.086], [5.659, 3.574, 15.05], [1.366, 8.446, 17.316], [7.603, 3.143, 18.363], [2.834, 5.18, 19.623], [2.481, 4.28, 14.331], [4.629, 0.417, 16.835], [8.764, 2.55, 12.869]]}, "run_times": ["melt and quench of 2 cells with the learned potential PET-MAD, 64 runs (164 atoms): 2,114 to 5,485 s each on 4 vCPUs (AMD EPYC, Intel Xeon).", "r²SCAN relaxation, 128 runs (164 atoms): 118 to 1,173 s each on 16 vCPUs (AMD EPYC, Intel Xeon).", "HSE06 single point, 4 runs (164 atoms): 602 to 1,145 s each on 16 vCPUs (Intel Xeon)."]}